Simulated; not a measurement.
{"formula": "DyVO4", "space_group": "I4_1/amd", "property": "relaxed structure and ground state", "method": {"name": "SCAN", "program": "VASP 6.6.1", "in_general": "The crystal is relaxed with density functional theory in VASP, a plane-wave PAW code, using SCAN, a meta-GGA functional, with spin. DFT starts from a learned potential's guess (PET-MAD or PET-OMat) where that lies near the starting structure, and from the starting structure too where the guess goes far. A few collinear magnetic orders are tried wherever a moment survives, and the relaxation keeps the starting symmetry unless such an order lowers it. All this is at 0 K, for perfectly ordered crystals, without zero-point energy, spin–orbit coupling, a Hubbard U or long-range dispersion forces. VASP gives the energies, forces and stresses, and our own optimiser moves the atoms and the cell, with the stress corrected for the finite cutoff.", "caveats": ["Holding 4f in the core can leave false steps in formation energy against La and Lu, which keep it in the valence. We haven't measured them in SCAN. A frozen 4f shell overstates the lanthanides' contraction. In our r²SCAN tests against measured cells, insulators' volumes were typically 2% too large with Pr or Nd and 1 to 2% too small with Dy to Tm, against 0.5% too large with Y, La or Lu.", "Our PAW files hold the 4f electrons of Dy in the core, as those of a trivalent ion, so its 4f moments and levels are left out unless a method treats that shell by name."]}, "notes": ["Dy is calculated as trivalent, with its 4f electrons held in the core, so their moment and levels are left out.", "Holding 4f in the core can leave false steps in formation energy against La and Lu, which keep it in the valence. We haven't measured them in SCAN. A frozen 4f shell overstates the lanthanides' contraction. In our r²SCAN tests against measured cells, insulators' volumes were typically 2% too large with Pr or Nd and 1 to 2% too small with Dy to Tm, against 0.5% too large with Y, La or Lu."], "values": {"volume_Å3_per_atom": 13.11, "density_g_per_cm3": 5.86, "formation_energy_eV_per_atom": -3.326, "band_gap_eV": 3.34, "least_direct_gap_eV": 3.34, "magnetic_order_without_4f_moments": "none"}, "structure": {"origin_choice": 2, "cell": {"a": 7.09, "c": 6.26}, "sites": [["Dy", "4a", 0, 0.75, 0.125], ["V", "4b", 0, 0.25, 0.375], ["O", "16h", 0, 0.0653, 0.201]], "relaxed_in": "SCAN", "starting_structure": "a measured one from the Crystallography Open Database", "before_relaxation": {"space_group": "I4_1/amd", "origin_choice": 2, "cell": {"a": 7.143, "c": 6.313}, "sites": [["Dy", "4a", 0, 0.75, 0.125], ["V", "4b", 0, 0.25, 0.375], ["O", "16h", 0, 0.065, 0.199]]}}, "measured": ["Measured at an unlisted temperature: a = 7.143 Å and c = 6.313 Å (Fuess and Kallel, Journal of Solid State Chemistry 5, 11, 1972; COD 1526060). The relaxed volume is 2.3% smaller. In the measured cell, the relaxed fractional coordinates put every atom within 0.02 Å of its measured place."], "notes_on_the_results": {"notes": ["Relaxed DyVO₄: space group I4_1/amd, 12 atoms in the primitive cell, 13.11 Å³ per atom, 5.86 g/cm³", "Neighbours: Dy has 8 O (4 at 2.29 and 4 at 2.42 Å) [distorted DyO₈ triangular dodecahedron]. V has 4 O at 1.70 Å [VO₄ tetrahedron, angles 100 to 114°]. O has 1 V at 1.70 Å and 2 Dy at 2.29 and 2.42 Å. The shortest Dy–V distance is 3.13 Å, Dy–Dy 3.88 Å and V–V 3.88 Å.", "Formation energy: −3.326 eV per atom, from hcp Dy (space group P6_3/mmc, with weak ferromagnetic 5d moments in SCAN), bcc V (space group Im-3m, ferromagnetic in SCAN, unlike the real metal) and O₂ molecules.", "Magnetism: no moments survive from a start with parallel spins. Dy's 4f moment is left out, since its 4f electrons are held in the core.", "Band gap (SCAN): 3.34 eV, direct, at Γ."]}, "run_times": {"this_calculation": ["VASP, SCAN single point, 2 runs (12 atoms): 5.4 min (3×3×3 k-mesh, spin-polarised, light settings) and 5.5 min (5×5×5 k-mesh) on 4 vCPUs (AMD EPYC).", "The learned potential PET-OMat, finite-difference Hessian to precondition DFT's relaxation (12 atoms): 15 s on 4 vCPUs (AMD EPYC).", "VASP, SCAN relaxation (12 atoms, 3×3×3 k-mesh, 3 steps): 4.2 min on 16 vCPUs (AMD EPYC).", "VASP, SCAN single point with band energies (12 atoms, 4×4×4 k-mesh, bands at 79 k-points): 5.0 min on 16 vCPUs (AMD EPYC).", "Together these used 3.2 vCPU-hours."]}}